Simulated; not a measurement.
{"formula": "C15H12N2O4", "space_group": "P-1", "property": "orbital make-up of the electronic states", "method": {"name": "r²SCAN+rVV10, with Löwdin's projections of the states", "program": "our DFT code", "known_error": "In our tests on 61 crystals, our DFT code and VASP agreed within 0.05 eV on a centre and 1 point on a share nine times in ten, but another choice of orbitals often changes a share by 10 to 60% of itself, and typically moves a centre by 0.1 eV, or by 0.3 for an early metal's d and 0.7 for a metal's p."}, "notes": ["Our DFT code projects the states on free atoms' orbitals, made orthogonal by Löwdin's method, and our own script averages over energy, so counts and shares are approximate.", "A shell's centre is the mean energy of the middle 80% of its filled states, over all its element's atoms, and its marks are the means around their 10% and 90% points. Its count includes its share of the bonds, so a formally empty shell has one too.", "Energies are from the valence-band top, and states are counted down to −12 eV. A shell may have gaps between its marks, so its centre is a mean and needn't be a level. Weight in a distant band can pull a mark far out, and the centre too.", "The shares of the highest filled and the lowest empty state are means over any states that are degenerate with them. Those within 0.3 eV can differ, since a flatter band nearby can outweigh that state.", "The rest of the states lies in shells that aren't named, such as most elements' outer s, or in no orbital, as between the atoms."], "caution": "Some of these results are doubtful; see the notes after them.", "structure": {"cell": {"a": 6.064, "b": 9.626, "c": 11.602, "alpha": 77.34, "beta": 73.21, "gamma": 79.47}, "sites": [["C", "2i", -0.0111, 0.1957, 0.4205], ["C", "2i", 0.0231, 0.9605, 0.8413], ["C", "2i", 0.0777, 0.0606, 0.2598], ["C", "2i", 0.1113, 0.6502, 0.4299], ["C", "2i", 0.0923, 0.2931, 0.6055], ["C", "2i", 0.1648, 0.699, 0.5212], ["C", "2i", 0.1639, 0.3967, 0.1108], ["C", "2i", 0.1943, 0.1387, 0.454], ["C", "2i", 0.2015, 0.5342, 0.1122], ["C", "2i", 0.2434, 0.1878, 0.5471], ["C", "2i", 0.2744, 0.1273, 0.15], ["C", "2i", 0.3108, 0.277, 0.1489], ["C", "2i", 0.3895, 0.5497, 0.1517], ["C", "2i", 0.4658, 0.5678, 0.8058], ["C", "2i", 0.4934, 0.2964, 0.1925], ["H", "2i", 0.0203, 0.3813, 0.079], ["H", "2i", 0.0898, 0.6287, 0.0833], ["H", "2i", 0.1366, 0.9613, 0.3153], ["H", "2i", 0.1334, 0.3298, 0.6778], ["H", "2i", 0.2281, 0.5651, 0.388], ["H", "2i", 0.1881, 0.1006, 0.9784], ["H", "2i", 0.3232, 0.6563, 0.5493], ["H", "2i", 0.3159, 0.0581, 0.4083], ["H", "2i", 0.3237, 0.5515, 0.7734], ["H", "2i", 0.4014, 0.1427, 0.5748], ["H", "2i", 0.3966, 0.7964, 0.7746], ["H", "2i", 0.4387, 0.0563, 0.1405], ["O", "2i", 0.0775, 0.8437, 0.6698], ["O", "2i", 0.1861, 0.0177, 0.8411], ["O", "2i", 0.3157, 0.7964, 0.1058], ["O", "2i", 0.3899, 0.2955, 0.8202], ["N", "2i", 0.1381, 0.1088, 0.0691], ["N", "2i", 0.441, 0.6932, 0.146]], "relaxed_in": "r²SCAN+rVV10", "starting_structure": "a measured one from the Crystallography Open Database"}, "values": {"filled_shells": {"C 2p": {"electrons_per_atom": 2.7, "centre_eV": -4.93, "lower_mark_eV": -9.5, "upper_mark_eV": -1.1}, "H 1s": {"electrons_per_atom": 0.7, "centre_eV": -5.97, "lower_mark_eV": -10.0, "upper_mark_eV": -3.0}, "O 2p": {"electrons_per_atom": 4.4, "centre_eV": -3.97, "lower_mark_eV": -8.6, "upper_mark_eV": -1.2}, "N 2p": {"electrons_per_atom": 2.8, "centre_eV": -6.28, "lower_mark_eV": -9.8, "upper_mark_eV": -1.1}}, "shares_within_0.3_eV_of_the_valence_band_top_percent": {"C 2p": 75, "O 2p": 22, "H 1s": 1, "the rest": 1}, "shares_within_0.3_eV_of_the_conduction_band_bottom_percent": {"O 2p": 41, "C 2p": 30, "N 2p": 25, "H 1s": 1, "the rest": 3}, "shares_of_the_highest_filled_state_percent": {"C 2p": 75, "O 2p": 22, "H 1s": 1, "the rest": 1}, "shares_of_the_lowest_empty_state_percent": {"O 2p": 41, "C 2p": 31, "N 2p": 24, "H 1s": 1, "the rest": 3}}, "ground_state": {"method": "r²SCAN+rVV10", "program": "our DFT code", "energy_above_hull_meV_per_atom": 345, "magnetic_order": "none"}, "notes_on_the_results": {"notes": ["What a shell has below the lowest energy that is counted, as in the 2s bands of N, O and F, is left out, so its count can be short. That limit may run through a band here, so the marks and centres of H 1s may depend on it.", "The remaining notes are on the crystal's structure and ground state.", "Its volume ends 8% smaller than in the measured structure from which it began. The calculation leaves out thermal and zero-point expansion.", "In our tests on crystals of molecules, so narrow a gap in r²SCAN+rVV10 was typically 25 to 40% narrower than HSE06's, which may itself be too narrow."]}, "run_times": {"this_property": ["Our DFT code, r²SCAN+rVV10 single point with density of states (66 atoms, 45 k-points, 300-point k-mesh for the density of states): 2.2 min on 16 vCPUs (AMD EPYC)."]}}